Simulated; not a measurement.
{"formula": "C4H5N3O4S", "space_group": "P2_1/c", "property": "spin–orbit splittings at the band edges", "method": {"name": "r²SCAN with spin–orbit coupling", "program": "dft", "known_error": "In our tests on 11 semiconductors with no atom heavier than tellurium, r²SCAN's split-off energies were typically 5% under the measured ones (in Carrier and Wei, arXiv:cond-mat/0403409), while its gaps are usually too narrow, and its spin splittings have had only one test against measurement (Sakano et al., arXiv:1205.3005)."}, "notes": ["The bands, and so the gap, were made self-consistent with spin–orbit coupling, with no atom moved.", "The crystal has an inversion, which with time reversal keeps every level twofold, so no band's spins are split.", "The remaining notes are on the crystal's structure and ground state.", "In a crystal of molecules, the gap in r²SCAN+rVV10 was typically 35 to 45% narrower than by G₀W₀ in our tests."], "values": {"r²SCAN_gap_without_the_coupling_eV": 3.16, "r²SCAN_gap_with_the_coupling_eV": 3.16, "valence_top_at": "Γ", "conduction_bottom_at": "Γ", "valence_spin_splitting_meV": 0, "valence_spin_splitting_coefficient_α_eV_Å": 0, "conduction_spin_splitting_meV": 0, "conduction_spin_splitting_coefficient_α_eV_Å": 0}, "structure": {"cell": {"a": 3.585, "b": 10.062, "c": 18.687, "beta": 96.36}, "sites": [["C", "4e", 0.0653, 0.1771, 0.3965], ["C", "4e", 0.2407, 0.0401, 0.3832], ["C", "4e", 0.2849, 0.0134, 0.0818], ["C", "4e", 0.3474, 0.1931, 0.1674], ["H", "4e", 0.0871, 0.6075, 0.0154], ["H", "4e", 0.2411, 0.5797, 0.5534], ["H", "4e", 0.2884, 0.2429, 0.7692], ["H", "4e", 0.4363, 0.691, 0.9127], ["H", "4e", 0.4446, 0.1238, 0.708], ["O", "4e", 0.0834, 0.2303, 0.8554], ["O", "4e", 0.1053, 0.689, 0.0449], ["O", "4e", 0.2043, 0.5479, 0.93], ["O", "4e", 0.4048, 0.0308, 0.3283], ["N", "4e", 0.3607, 0.2186, 0.7193], ["N", "4e", 0.416, 0.1174, 0.0534], ["N", "4e", 0.4479, 0.2189, 0.1017], ["S", "4e", 0.196, 0.0301, 0.1709]], "relaxed_in": "r²SCAN+rVV10", "starting_structure": "a measured one from the Crystallography Open Database"}, "ground_state": {"method": "r²SCAN+rVV10", "program": "dft", "energy_above_hull_meV_per_atom": 189, "magnetic_order": "none"}, "notes_on_the_results": {"notes": ["Without the coupling, neither edge is a threefold level that lies clear of the other bands, so no split-off energy is given."]}, "run_times": {"this_property": ["r²SCAN single point, 2 runs (68 atoms): 13 s (16 k-points) and 34 s (56 k-points) on 16 vCPUs (Intel Xeon).", "r²SCAN single point with band energies, 2 runs (68 atoms, 16 k-points): 14 s (bands at 11 k-points) and 21 s (bands at 34 k-points) on 16 vCPUs (Intel Xeon).", "r²SCAN+SOC single point with band energies (68 atoms, 16 k-points, with a search for the band edges over many further k-points): 32 s on 16 vCPUs (Intel Xeon).", "Together these used 30 vCPU-minutes."]}}